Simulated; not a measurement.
{"formula": "RbF", "space_group": "Fm-3m", "property": "the optical frequencies, with the atoms that move in each", "method": {"name": "lattice dynamics at Γ, starting from the crystal as relaxed in vdW-DF3-opt2", "program": "VASP 6.6.1", "run_in": "vdW-DF3-opt2", "as_run": ["VASP calculated the vibrations at Γ from displacements in vdW-DF3-opt2, for the relaxed crystal."], "in_general": "The harmonic frequencies at the zone centre of the primitive cell are calculated in the ground state's own method and magnetic order, for a metal or an insulator. They leave out the longitudinal shift, anharmonicity and the rest of the zone, so they can't show that a crystal is stable. Against 15 or more crystals' measurements, r²SCAN's and HSE06's highest frequency was typically 2 or 3% off, more if soft. Our DFT code gives the force constants, or VASP the forces on displaced atoms, from which our own scripts take them. The scripts impose the crystal's symmetry and the acoustic sum rule, and find the modes."}, "notes": ["VASP calculated the vibrations at Γ from displacements in vdW-DF3-opt2, for the relaxed crystal."], "values": {"lowest_optical_vibration_at_Γ_in_cm⁻¹": 162, "highest_vibration_at_Γ_without_the_longitudinal_shift_in_cm⁻¹": 162}, "structure": {"cell": {"a": 5.613}, "sites": [["Rb", "4a", 0, 0, 0], ["F", "4b", 0.5, 0.5, 0.5]], "relaxed_in": "vdW-DF3-opt2", "starting_structure": "a measured one from the Crystallography Open Database"}, "notes_on_the_results": {"notes": ["Optical vibrations at Γ in cm⁻¹: 162 (×3). Its kinetic energy is 82% F and 18% Rb. In a polar crystal these are the transverse frequencies.", "Each element's frequency in cm⁻¹, if one of its atoms moved in every primitive cell, all in step, with the other atoms held, as a root mean square over sites and directions: Rb 69 and F 147. That leaves out the forces between an atom and its own copies, the nearest 4.0 Å away, so an atom that moved alone could be far faster. The root mean square of all the frequencies at Γ, with the three acoustic ones as zero, is 115 cm⁻¹."]}, "run_times": {"this_calculation": ["VASP, vdW-DF3-opt2 forces in one displaced cell for Γ phonons, 2 runs (2 atoms, 6×6×6 k-mesh): 18 to 21 s each on 16 vCPUs (AMD EPYC)."]}}